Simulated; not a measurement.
{"formula": "Ag2CdSnTe3S", "space_group": "Cm", "property": "surface energy and band edges", "of": {"face": "(0 0 1)", "terminations": ["half a plane of Ag, with 2 Te at 1.69 Å beneath it as cut", "half a plane of Ag, with Te at 1.26 Å beneath it as cut"]}, "method": {"name": "r²SCAN+rVV10 on a slab", "program": "dft"}, "notes": ["The cut leaves half of one plane on each side, and a face that ends in a whole plane can have very different values.", "The cut breaks 7.7 Ag–Te (2.76 to 2.79 Å) and 2.6 Ag–S (2.50 Å) bonds per nm², for the two new faces together.", "The slab's two sides differ, so its energy and stress are their means, and any pair of numbers is in the order of the terminations.", "The slab is bare and stoichiometric. A learned potential (PET-OMat) chose its cut.", "The values leave out spin–orbit coupling.", "The remaining notes are on the crystal's structure and ground state.", "The ground state's two gaps alone don't show whether spin–orbit coupling has inverted the bands.", "r²SCAN+rVV10 puts Cu's and Ag's filled d levels too high, so such a compound's gap is typically 0.6 to 1.1 eV too narrow, and can close."], "caution": "Some of these results are doubtful; see the notes after them.", "structure": {"cell": {"a": 8.717, "b": 8.92, "c": 7.634, "beta": 124.19}, "sites": [["Ag", "4b", 0, 0.2223, 0], ["Cd", "2a", 0.4851, 0, 0.4593], ["Sn", "2a", 0.0106, 0, 0.4704], ["Te", "2a", 0.6248, 0, 0.2001], ["Te", "4b", 0.1201, 0.2478, 0.7316], ["S", "2a", 0.1262, 0, 0.2415]], "relaxed_in": "r²SCAN+rVV10", "starting_structure": "a calculated one from the Open Quantum Materials Database", "slab": {"atoms": 24, "thickness_A": 18.9, "surface_cell": {"a": 6.24, "b": 6.24, "gamma": 91.3}}}, "values": {"mean_surface_energy_J_per_m2": null, "ionisation_energy_eV": null, "electron_affinity_eV": null}, "ground_state": {"method": "r²SCAN+rVV10", "program": "dft", "energy_above_hull_meV_per_atom": 53, "magnetic_order": "none"}, "notes_on_the_results": {"notes": ["As cut, the slab seems to have an electric field inside, from a polar cut or from charge that passes between its sides, and it wasn't relaxed. Another termination of this face needn't have one. Such a field tilts a slab's levels, and makes its energy depend on its thickness. So its figures are unreliable, and none is given as a value."], "on_the_method": {"known_error": "None applies, since it gives no value."}}, "run_times": {"this_property": ["The learned potential PET-OMat, first guess at the structure, which DFT may not use (8 atoms): 10 s on 4 vCPUs (Intel Xeon).", "The learned potential PET-OMat, screening and relaxations of candidate slabs, 4 runs (at most 128 atoms): from 61 s (1 face) to 5.6 min (13 faces) on 16 vCPUs, summing to 9.3 min.", "r²SCAN+rVV10 single point (24 atoms, 25 k-points, cell with vacuum): 4 s on one H100 GPU.", "r²SCAN+rVV10 single point, 4 runs (8 atoms): from 24 s (128 k-points) to 3.3 min (864 k-points) on 4 vCPUs, summing to 5.4 min.", "r²SCAN+rVV10 single point, 2 runs (32 atoms, cell with vacuum): 51 s (20 k-points) and 2.3 min (72 k-points) on 16 vCPUs (AMD EPYC).", "r²SCAN+rVV10 relaxation in a fixed cell, 12 runs (cell with vacuum): from 25 s (24 atoms, 12 k-points, 6 steps) to 7.2 min (64 atoms, 6 k-points, 11 steps) on 16 vCPUs, summing to 26 min.", "r²SCAN+rVV10 single point, 29 runs: from 9 s (24 atoms, 9 k-points, cell with vacuum) to 7.4 min (64 atoms, 35 k-points, cell with vacuum) on 16 vCPUs, summing to 66 min.", "r²SCAN+rVV10 single point (16 atoms, 72 k-points): 76 s on 4 vCPUs (Intel Xeon 6975P-C).", "r²SCAN+rVV10 single point with band energies, 4 runs (cell with vacuum): from 43 s (32 atoms, 20 k-points, bands at 20 k-points) to 2.2 min (64 atoms, 12 k-points, bands at 17 k-points) on 16 vCPUs (AMD EPYC), summing to 7.3 min.", "HSE06 single point with band energies, 2 runs (8 atoms, 75 k-points): 48 s (bands at 3 k-points) and 50 s (bands at 5 k-points) on 16 vCPUs (AMD EPYC).", "HSE06 single point (8 atoms, 75 k-points): 59 s on 16 vCPUs (Intel Xeon 6975P-C).", "r²SCAN+rVV10 single point with band energies (8 atoms, 75 k-points, bands at 1 k-point): 8 s on 4 vCPUs (AMD EPYC 9R45).", "HSE06 single point, 2 runs (24 atoms, 9 k-points, cell with vacuum): 2.8 to 3.2 min each on 16 vCPUs (Intel Xeon).", "Together these used 33 vCPU-hours and 4 s of an H100.", "These runs were for 8 cuts of its faces together."]}}